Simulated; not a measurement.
{"formula": "Sr4BiNTe", "space_group": "I4mm", "property": "Pockels effect", "method": {"name": "r²SCAN perturbation theory for χ⁽²⁾, the Raman tensors and the Born charges, and r²SCAN+rVV10 finite displacements for the vibrations at Γ, in a clamped cell at 0 K and at low optical frequency", "program": "The DFT code, with our own scripts for combining those by Veithen, Gonze and Ghosez's formula", "known_error": "In our tests on three crystals whose gaps in r²SCAN are under 1.5 eV, CdSe's r was 0.9 times the measured one, GaAs's 1.4 times, and CuCl's had the wrong sign."}, "notes": ["r is in Voigt's notation, with x, y and z along a, b and c. Symmetry gives the entries that aren't listed, and all change sign in the inverted crystal.", "Each largest value is over all polarisations of the light and directions of the field. The field's sense, which isn't given, is the one that makes r positive, and its parts' signs follow that.", "A field E changes the refractive index n by −n³rE/2.", "If spin–orbit coupling, which this response leaves out, makes the real gap narrower than r²SCAN's is without it, the electrons' response is probably larger, and if it closes or inverts the gap these values don't hold.", "Where a cation has a lone pair, as Pb, Bi and Sn can, r²SCAN can greatly overstate the polar distortion, as it did in PbTiO₃ and Sn₂P₂S₆.", "The tests that give the known error had no compound of Bi.", "The remaining notes are on the crystal's structure and ground state.", "Without spin–orbit coupling, the gap in r²SCAN+rVV10 of a compound of Pb, Bi or Po can be far wider than the real one, as it is in PbTe and Bi₂Te₃.", "With spin–orbit coupling a gap in r²SCAN+rVV10 is usually too narrow, so it needn't be nearer the real one than the gap without."], "values": {"largest_r_pm_per_V": 2.83, "largest_n3r_pm_per_V": 57.0, "largest_n3r_over_the_permittivity_along_the_field_pm_per_V": 3.77, "of_the_largest_r": {"light_polarised": "at θ = 90° from z, at any φ", "field": "along c", "electrons_part_pm_per_V": -1.05, "ions_part_pm_per_V": 3.88, "clamped_permittivity_along_the_field": 15.1, "vibrations_that_give_most": [{"frequency_cm-1": 109, "part_pm_per_V": 1.7, "kinetic_energy": "51% on Sr, 31% on Te and 15% on Bi"}, {"frequency_cm-1": 317, "part_pm_per_V": 1.63, "kinetic_energy": "91% on N"}, {"frequency_cm-1": 102, "part_pm_per_V": 0.48, "kinetic_energy": "49% on Sr, 36% on Te and 12% on Bi"}]}, "r_pm_per_V": {"r13": 2.83, "r33": 0.51, "r51": 0.28}, "electrons_parts_pm_per_V": {"r13": -1.05, "r33": -1.15, "r51": -1.14}, "ions_parts_pm_per_V": {"r13": 3.88, "r33": 1.66, "r51": 1.42}, "refractive_indices_for_light_polarised": {"across c": 2.722, "along c": 2.613}}, "structure": {"cell": {"a": 5.073, "c": 17.073}, "sites": [["Sr", "2a", 0, 0, 0], ["Sr", "2a", 0, 0, 0.3198], ["Sr", "4b", 0, 0.5, 0.1603], ["Bi", "2a", 0, 0, 0.8003], ["N", "2a", 0, 0, 0.1457], ["Te", "2a", 0, 0, 0.5173]], "relaxed_in": "r²SCAN+rVV10", "starting_structure": "a calculated one, made by putting other elements into a structure from the Materials Project or the Crystallography Open Database and relaxing it with the learned potential PET-OMat"}, "ground_state": {"method": "r²SCAN+rVV10", "program": "dft", "energy_above_hull_meV_per_atom": 31, "magnetic_order": "none"}, "notes_on_the_results": {"notes": ["The electrons' response keeps r²SCAN's own gap, which is about 1.0 eV on its k-mesh, though a mesh can miss the band edges. The cell is clamped, as above its acoustic resonances, so the part that a piezoelectric strain adds is left out.", "The product n³r is largest for about the same light and field as r.", "The ratio of n³r to the clamped permittivity along the field is largest for about the same light and field as r."]}, "run_times": {"this_property": ["r²SCAN DFPT Raman tensors and χ⁽²⁾ with their ground state (7 atoms, 5×5×5 k-mesh, 12×12×12 k-mesh for the density and further k-points of its own for the field's response): 4.3 min on 16 vCPUs (Intel Xeon).", "r²SCAN+rVV10 finite-difference Γ-point phonons with their ground state (7 atoms, 100 k-points): 30 s on 16 vCPUs (Intel Xeon 6975P-C).", "r²SCAN DFPT permittivity and Born charges with their ground state (7 atoms, 100 k-points, further k-points of its own for the field's response): 25 s on 16 vCPUs (AMD EPYC).", "Together these used 83 vCPU-minutes."]}}